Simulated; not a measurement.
{"formula": "Ba2YMgTe5", "space_group": "Cmc2_1", "property": "Bader charges", "method": {"name": "r²SCAN+rVV10, with Bader's analysis of the density", "program": "our DFT code", "known_error": "In our tests on over 100 crystals, our DFT code's and VASP's mean charges of an element differed by 0.01 e in the median, and by about 0.3 e at most, in perchlorates, where our DFT code's match a calculation with all the electrons."}, "notes": ["Sites are numbered by element in the order of the structure's list, and are given only where an element's atoms differ by 0.05 e or more.", "A Bader charge is not an oxidation state: in a salt it's usually smaller, and in an alloy it also counts how the atoms share the space.", "Our own script averages the atoms' charges, and gives any maximum of the density on a bond between two like atoms of a non-metal or metalloid to those atoms.", "Electrons between the atoms, as in an electride, count as an atom's unless the density has a maximum there.", "The values leave out spin–orbit coupling."], "caution": "The crystal's structure or ground state is in some doubt; see the notes after the results.", "values": {"mean_charges_e": {"Ba": 1.41, "Y": 1.85, "Mg": 1.59, "Te": -1.25}, "charges_of_unlike_sites_e": {"Te1": -1.29, "Te2": -1.14, "Te3": -1.33, "Te4": -1.22, "Te5": -1.27}, "mean_basin_volumes_Å3": {"Ba": 28.4, "Y": 16.7, "Mg": 7.4, "Te": 47.8}}, "structure": {"cell": {"a": 4.625, "b": 19.814, "c": 13.955}, "sites": [["Ba", "4a", 0, 0.1135, 0], ["Ba", "4a", 0, 0.1283, 0.3717], ["Y", "4a", 0, 0.2069, 0.673], ["Mg", "4a", 0, 0.4435, 0.246], ["Te", "4a", 0, 0.0512, 0.6382], ["Te", "4a", 0, 0.2923, 0.027], ["Te", "4a", 0, 0.3078, 0.3229], ["Te", "4a", 0, 0.3589, 0.6823], ["Te", "4a", 0, 0.495, 0.9206]], "relaxed_in": "r²SCAN+rVV10", "starting_structure": "a calculated one from the Alexandria database"}, "ground_state": {"method": "r²SCAN+rVV10", "program": "our DFT code", "energy_above_hull_meV_per_atom": 74, "magnetic_order": "none"}, "notes_on_the_results": {"notes": ["The remaining notes are on the crystal's structure and ground state.", "Spin–orbit coupling takes the ground state's density of states at the Fermi level from 0.61 to 0.45 per eV per atom. So large a change may come from a sharp peak, and is then unreliable."]}, "run_times": {"this_property": ["Our DFT code, r²SCAN+rVV10 single point with Bader charges (18 atoms, 144 k-points): 25 s on 16 vCPUs (AMD EPYC)."]}}